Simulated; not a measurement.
{"formula": "La6WO12", "space_group": "R-3", "property": "Seebeck coefficient against doping and temperature", "of": {"carriers": "holes"}, "method": {"name": "Boltzmann equation at a constant relaxation time, on r²SCAN's bands with spin–orbit coupling", "program": "The DFT code and BoltzTraP2 26.3.1"}, "notes": ["BoltzTraP2 interpolated the bands from 60 k-points that symmetry leaves distinct, and misses further points near the edges by about 3 meV.", "Each mass is that of one parabolic band with as many holes and the same conductivity or Seebeck coefficient.", "The values without an axis are for grains of all orientations side by side.", "While one sign of carrier conducts, the coefficient depends on how the relaxation time changes with energy, and not on its length. The second set of values has scattering in proportion to the density of states, which in doped crystals missed measurements by more, nearly always falling short, and sometimes had the wrong sign.", "Doping only moves the Fermi level in the static crystal's bands, which is crude at 10²¹ per cm³. Phonon drag and polarons are left out, and whether the crystal can be so doped or so heated isn't calculated.", "The remaining notes are on the crystal's structure and ground state.", "In a wide-gap oxide of Ti, V, Nb, Ta, Mo or W, the gap in r²SCAN is typically 0 to 15% below the measured edge of absorption, by our tests."], "caution": "Some of these results are doubtful; see the notes after them.", "values": {"net_doping_per_cm3": [1e+18, 1e+19, 1e+20, 1e+21], "seebeck_coefficient_microvolt_per_K": {"300 K": [790, 592, 394, 197], "600 K": [830, 632, 433, 233], "900 K": [853, 654, 456, 256]}, "seebeck_coefficient_with_scattering_by_density_of_states_microvolt_per_K": {"300 K": [772, 573, 376, 187], "600 K": [832, 634, 435, 237], "900 K": [856, 658, 460, 260]}, "seebeck_coefficient_by_axis_microvolt_per_K": {"a": {"300 K": [798, 599, 401, 204], "600 K": [832, 634, 435, 234], "900 K": [850, 651, 453, 252]}, "c": {"300 K": [754, 555, 356, 156], "600 K": [820, 621, 423, 227], "900 K": [872, 674, 476, 280]}}, "conductivity_over_relaxation_time_1e18_per_ohm_m_s": {"300 K": [0.0044, 0.044, 0.43, 4.0], "600 K": [0.003, 0.03, 0.3, 2.9], "900 K": [0.0023, 0.023, 0.23, 2.2]}, "conductivity_over_relaxation_time_by_axis_1e18_per_ohm_m_s": {"a": {"300 K": [0.0055, 0.054, 0.54, 5.1], "600 K": [0.0039, 0.039, 0.39, 3.7], "900 K": [0.003, 0.03, 0.3, 2.8]}, "c": {"300 K": [0.0022, 0.022, 0.21, 1.8], "600 K": [0.0012, 0.012, 0.12, 1.1], "900 K": [0.00094, 0.0094, 0.093, 0.89]}}, "fermi_level_below_the_valence_band_top_eV": {"300 K": [-0.19, -0.13, -0.07, 0.0], "600 K": [-0.42, -0.3, -0.18, -0.06], "900 K": [-0.67, -0.49, -0.31, -0.12]}, "conductivity_mass_in_electron_masses": {"300 K": [6.5, 6.5, 6.5, 7.0], "600 K": [9.3, 9.3, 9.4, 9.9], "900 K": [12, 12, 12, 13]}, "seebeck_mass_in_electron_masses": {"300 K": [10, 10, 9.9, 9.3], "600 K": [6.8, 6.8, 6.8, 6.4], "900 K": [5.4, 5.4, 5.4, 5.1]}, "highest_power_factor_over_relaxation_time_1e10_W_per_m_K2_s": {"300 K": 16, "600 K": 16, "900 K": 14}, "doping_at_that_power_factor_per_cm3": {"300 K": 1e+21, "600 K": 1e+21, "900 K": 1e+21}, "seebeck_coefficient_at_that_power_factor_microvolt_per_K": {"300 K": 197, "600 K": 233, "900 K": 256}, "gap_of_these_bands_eV": 3.49}, "structure": {"cell": {"a": 10.305, "c": 9.935}, "sites": [["La", "18f", 0.0477, 0.7916, 0.6487], ["W", "3a", 0, 0, 0], ["O", "18f", 0.0372, 0.8095, 0.4045], ["O", "18f", 0.04, 0.8649, 0.8937]], "relaxed_in": "r²SCAN", "starting_structure": "a calculated one from the Alexandria database"}, "ground_state": {"method": "r²SCAN", "program": "dft", "energy_above_hull_meV_per_atom": 0, "magnetic_order": "none"}, "notes_on_the_results": {"notes": ["The holes are so heavy that they may hop rather than move in bands, which the calculation assumes.", "The bands have a gap of 3.49 eV, against a gap of 3.59 eV without spin–orbit coupling. r²SCAN puts empty f bands too low and filled ones too high, so these results would be unreliable if the narrow f bands of La lay near a band edge, which this calculation doesn't tell.", "Within 0.3 eV of their top, the valence bands have maxima at a point near k = (0.12, 0.42, 0.05) (one valley), at the zone-boundary point k = (0.5, 0.5, 0) (one valley, 0.06 eV lower), at the zone-boundary point k = (0, 1, 0.5) (one valley, 0.16 eV lower), at a point near k = (0.2, 0, 0) (one valley, 0.20 eV lower) and further off at other points. Here k is in the reciprocal axes of the conventional cell. Valleys with a barrier of under 15 meV between them count as one.", "The highest power factor is sought among the dopings of 10¹⁷ to 10²¹ per cm³ that give the coefficient the carriers' own sign, and leave the Fermi level within 0.5 eV of the gap. At 300, 600 and 900 K it is still rising at one of those limits."], "on_the_method": {"known_error": "In our only tests with gaps over 1 eV in r²SCAN, on three oxides and TiCoSb, whose gaps reach 2.2 eV, it fell short of all 14 measured coefficients, typically by a third."}}, "run_times": {"this_property": ["r²SCAN+SOC single point with band energies, 2 runs (19 atoms, 54 k-points): 25 s (bands at 30 k-points) and 58 s (bands at 70 k-points) on 16 vCPUs (AMD EPYC).", "BoltzTraP2, band interpolation and Boltzmann transport (19 atoms, 20 bands, 60 irreducible k-points): 3 s on 4 vCPUs (AMD EPYC).", "BoltzTraP2, band interpolation and search for valleys (19 atoms, 20 bands, 60 irreducible k-points): 1 s on 4 vCPUs (AMD EPYC).", "Together these used 22 vCPU-minutes."]}}